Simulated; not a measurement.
{"formula": "YGe2", "space_group": "Cmmm", "property": "surface energy and work function", "of": {"face": "(0 1 0)", "termination": "Ge, with Y at 1.27 Å, Ge at 2.53 Å and Ge at 4.07 Å beneath it as cut"}, "method": {"name": "r²SCAN on a slab", "program": "dft", "known_error": "In our r²SCAN tests, work functions were 0.2 eV too low on average and up to 0.7 (37 faces of 16 crystals), and five elements' mean surface energies within 21% of measurement; compounds' are untested."}, "notes": ["The surface stress is rough: in our test on one face of a metal, it went from 0.8 to 1.9 N/m with the mesh and the thickness.", "The cut breaks 24.9 Y–Ge (3.37 Å) and 12.5 Ge–Ge (2.50 Å) bonds per nm², for the two new faces together.", "The slab is bare and stoichiometric. A learned potential (PET-OMat) chose its cut and starting positions, from which r²SCAN relaxed it. A reconstruction may have been missed, and no other thickness was tried."], "caution": "The crystal's structure or ground state is in some doubt; see the notes after the results.", "structure": {"cell": {"a": 4.051, "b": 31.938, "c": 3.961}, "sites": [["Y", "4i", 0, 0.4299, 0], ["Y", "4j", 0, 0.3126, 0.5], ["Ge", "2a", 0, 0, 0], ["Ge", "2c", 0.5, 0, 0.5], ["Ge", "4i", 0, 0.1478, 0], ["Ge", "4i", 0, 0.2271, 0], ["Ge", "4j", 0, 0.0995, 0.5]], "relaxed_in": "r²SCAN", "starting_structure": "a calculated one from the Materials Cloud three-dimensional crystals database, as copied in the data set Massive Atomic Diversity", "slab": {"atoms": 12, "thickness_A": 16.0, "surface_cell": {"a": 3.96, "b": 4.05, "gamma": 90.0}}}, "values": {"surface_energy_J_per_m2": 0.67, "work_function_eV": 4.64, "tensile_surface_stress_averaged_over_directions_N_per_m": 2.0, "outer_atoms_move_out_from_slab_middle_A": {"Ge": 0.0}}, "ground_state": {"method": "r²SCAN", "program": "dft", "energy_above_hull_meV_per_atom": 75, "magnetic_order": "none"}, "notes_on_the_results": {"notes": ["The remaining notes are on the crystal's structure and ground state.", "Another structure of this formula, one built by analogy with a form of TmGe₂, in space group Cmcm, lies 42 meV per atom below the crystal."]}, "run_times": {"this_property": ["The learned potential PET-OMat, first guess at the structure, which DFT may not use (12 atoms): 9 s on 4 vCPUs (Intel Xeon).", "The learned potential PET-OMat, screening and relaxations of candidate slabs, 3 runs (at most 112 atoms): from 44 s (1 face) to 7.9 min (15 faces) on 16 vCPUs, summing to 9.8 min.", "r²SCAN relaxation in a fixed cell, 5 runs (cell with vacuum): from 42 s (12 atoms, 90 k-points, 4 steps) to 32 min (72 atoms, 20 k-points, 6 steps) on 16 vCPUs, summing to 78 min.", "r²SCAN single point, 9 runs: from 26 s (12 atoms, 196 k-points, cell with vacuum) to 17 min (72 atoms, 28 k-points, cell with vacuum) on 16 vCPUs, summing to 30 min.", "Together these used 31 vCPU-hours.", "These runs were for 5 cuts of its faces together."]}}